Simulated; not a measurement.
{"material": "Ba₀.₅Pb₀.₅Hf₀.₅Ti₀.₅O₃/SrHf₀.₅Ti₀.₅O₃ on KTaO₃(001)", "family": "junctions of perovskite oxides", "design": {"substrate": "KTaO3", "face": "001", "first": "Ba0.5Pb0.5Hf0.5Ti0.5O3", "second": "SrHf0.5Ti0.5O3"}, "junction": "Ba₀.₅Pb₀.₅Hf₀.₅Ti₀.₅O₃/SrHf₀.₅Ti₀.₅O₃ on KTaO₃(001)", "structure": "perovskite", "substrate": "KTaO₃", "face": "(001)", "method": {"program": "dft", "version": "0.2.0 for most permittivities and relaxations of superlattices", "settings": "PAW at 520 eV. Each layer is relaxed in r²SCAN as a strained bulk crystal. Its band edges are those of a dielectric-dependent hybrid, which is PBE0 with its share of exact exchange set once to the inverse of the layer's electronic permittivity in r²SCAN. r²SCAN adds the shifts from a finer k-mesh and from spin–orbit coupling. The potentials at the atoms of an r²SCAN superlattice line up the two layers, whose middles are held while the interfaces relax, and the barriers are the mean of its two interfaces'."}, "check_against_measurements": {"summary": "The barrier for holes was compared with five measured junctions (Schafranek et al., 2011; Treske et al., 2015; Baniecki et al., 2017; Kim et al., 2019; Hoffmann et al., 2026), which are too few for a verdict. Two of the five are photoemission values that their authors think 0.3 and 0.4 eV too small, and two more junctions were left out since laboratories disagree. Its mean error was 0.58 eV in a value, more than the measured values' mean size of 0.34 eV, and 0.43 eV in a change between two junctions, which beats predicting no change (0.73 eV) only through one of the five. Two barriers calculated as 1.1 eV were measured as 0.16 and 0.30 eV, and one calculated as −0.54 eV as 0.15 eV. HSE06, which hadn't been chosen beforehand, did better on the same five, with 0.37 eV in a value and 0.16 eV in a change. The barrier for electrons did worse than predicting no change, with a mean error of 1.2 eV on six junctions, whose values were derived from valence offsets and gaps, or from tunnelling fits that their authors call underestimates (Kim et al., 2017 and 2019; Cho et al., 2021). Alloys and the gaps are unchecked.", "properties": {"barrier for holes": {"bar": "missed, with too few cases, an error in a change of 0.43 eV, against a bar of 0.35 and 0.73 for predicting no change, and an error in a value of 0.58 eV, against a bar of 0.17", "least_change_taken_as_resolved": "0.75 eV"}}, "failed": {"barrier for electrons": "an error in a change of 0.83 eV, against a bar of 0.13 and 0.27 for predicting no change"}}, "warnings": "An alloy is one small ordered cell, the interfaces are undoped, and the atoms don't vibrate. Whether a layer could be grown, or would relax its strain, separate or take another structure, is untested. Each bulk layer keeps a centre of inversion, so a ferroelectric is calculated unpolarised. The superlattice's free planes can polarise. In five junctions with a titanate, barring their moves in the plane changed the r²SCAN line-up by up to 0.05 eV. Relaxed in the DFT code's r²SCAN, eleven alloys' lattice constants lay from 0.1% below to 0.8% above the interpolated ones, so an alloy's strains can be out by that much. Two B cations in equal amounts are in rock-salt order, whose gap may be far from a random alloy's. The layers share an AO plane at one interface and a BO₂ plane at the other, and the barriers are the mean of the two. Those planes leave no charge even where the cations' valences differ, so any electron gas is left out.", "definitions": "The barrier for electrons is the second layer's conduction edge less the first's, and that for holes is the first's valence edge less the second's. Of the four methods, the last is the result, and the only one that the check against measurements speaks of. The substrate only sets the lattice in the plane. Strain is positive under tension, against a lattice that in an alloy is interpolated linearly between calculated ones.", "barriers_from_the_first_layer_into_the_second_eV": {"r²SCAN": {"electrons": 0.225, "holes": 0.387}, "HSE06": {"electrons": 0.239, "holes": 0.653}, "dielectric-dependent hybrid": {"electrons": 0.368, "holes": 0.801}, "that hybrid with spin–orbit coupling": {"electrons": 0.38, "holes": 0.808}}, "calculated_alignment": "straddling (type I)", "layers": [{"material": "Ba₀.₅Pb₀.₅Hf₀.₅Ti₀.₅O₃", "is_an_ordered_model_of_an_alloy": true, "strains_along_the_cell_vectors_in_the_plane_percent": [-1.59, -1.59], "principal_strains_in_the_plane_percent": [-1.59, -1.59], "strain_along_the_growth_percent": 1.37, "mean_bonds_A": {"Hf–O": 2.071, "Ti–O": 1.965}, "mean_B_O_B_angles_degrees": {"in the plane": 173.4, "across the plane": 175.2}, "electronic_permittivity_r2scan": 5.75, "share_of_exact_exchange": 0.174, "orbitals_of_the_edges_r2scan": {"valence": {"O 2p": 0.774, "Pb 6s": 0.222}, "conduction": {"O 2p": 0.014, "Hf 5d": 0.213, "Ti 3d": 0.751, "Pb 6p": 0.019}}, "gap_eV": {"r²SCAN": 2.622, "HSE06": 3.482, "dielectric-dependent hybrid": 3.588, "that hybrid with spin–orbit coupling": 3.547}, "structure_before_relaxing_A": {"symbols": ["O", "O", "O", "O", "O", "O", "O", "O", "O", "O", "O", "O", "Hf", "Ti", "Ti", "Hf", "Ba", "Pb", "Ba", "Pb"], "cell": [[5.643, 0.0, 0.0], [0.0, 5.643, 0.0], [0.0, 0.0, 8.186199]], "positions": [[1.269675, 1.551825, -0.204683], [4.091175, 1.269675, 0.204683], [1.551825, 4.373325, -0.204683], [4.373325, 4.091175, 0.204683], [0.282112, 0.0, 2.04655], [2.539388, 2.8215, 2.04655], [1.269675, 1.551825, 4.297783], [4.091175, 1.269675, 3.888417], [1.551825, 4.373325, 4.297783], [4.373325, 4.091175, 3.888417], [-0.282112, 0.0, 6.13965], [3.103612, 2.8215, 6.13965], [0.0, 0.0, 0.0], [2.8215, 2.8215, 0.0], [0.0, 0.0, 4.0931], [2.8215, 2.8215, 4.0931], [2.8215, 0.0, 2.04655], [0.0, 2.8215, 2.04655], [2.8215, 0.0, 6.13965], [0.0, 2.8215, 6.13965]]}, "structure_after_relaxing_A": {"symbols": ["O", "O", "O", "O", "O", "O", "O", "O", "O", "O", "O", "O", "Hf", "Ti", "Ti", "Hf", "Ba", "Pb", "Ba", "Pb"], "cell": [[5.643, 0.0, 0.0], [0.0, 5.643, 0.0], [0.02294, 0.010556, 8.218708]], "positions": [[1.383788, 1.551861, 8.168413], [4.1077, 1.367854, -0.002298], [1.55824, 4.285702, 8.221005], [4.282152, 4.101695, 0.050295], [0.035915, 0.085349, 2.098447], [2.749085, 2.788566, 2.009639], [1.447522, 1.30935, 4.152902], [4.355111, 1.446464, 4.11883], [1.310828, 4.207091, 4.099877], [4.218418, 4.344205, 4.065806], [5.630025, -0.074794, 6.12026], [2.916855, 2.86499, 6.209069], [0.0, 0.0, -0.0], [2.8215, 2.8215, -0.0], [0.01147, 0.005278, 4.109354], [2.83297, 2.826778, 4.109354], [2.838786, -0.009867, 2.05666], [0.080081, 2.754515, 2.053834], [2.827154, 0.020423, 6.162048], [-0.057141, 2.899041, 6.164874]]}}, {"material": "SrHf₀.₅Ti₀.₅O₃", "is_an_ordered_model_of_an_alloy": true, "strains_along_the_cell_vectors_in_the_plane_percent": [-0.16, -0.16], "principal_strains_in_the_plane_percent": [-0.16, -0.16], "strain_along_the_growth_percent": 0.1, "mean_bonds_A": {"Hf–O": 2.068, "Ti–O": 1.964}, "mean_B_O_B_angles_degrees": {"in the plane": 164.5, "across the plane": 163.4}, "electronic_permittivity_r2scan": 4.75, "share_of_exact_exchange": 0.211, "orbitals_of_the_edges_r2scan": {"valence": {"O 2p": 0.992}, "conduction": {"O 2p": 0.02, "Hf 5d": 0.236, "Ti 3d": 0.743}}, "gap_eV": {"r²SCAN": 3.234, "HSE06": 4.374, "dielectric-dependent hybrid": 4.757, "that hybrid with spin–orbit coupling": 4.735}, "structure_before_relaxing_A": {"symbols": ["O", "O", "O", "O", "O", "O", "O", "O", "O", "O", "O", "O", "Hf", "Ti", "Ti", "Hf", "Sr", "Sr", "Sr", "Sr"], "cell": [[5.643, 0.0, 0.0], [0.0, 5.643, 0.0], [0.0, 0.0, 8.000646]], "positions": [[1.269675, 1.551825, -0.20002], [4.091175, 1.269675, 0.20002], [1.551825, 4.373325, -0.20002], [4.373325, 4.091175, 0.20002], [0.282145, 0.0, 2.000162], [2.539355, 2.8215, 2.000162], [1.269675, 1.551825, 4.200343], [4.091175, 1.269675, 3.800304], [1.551825, 4.373325, 4.200343], [4.373325, 4.091175, 3.800304], [-0.282145, 0.0, 6.000485], [3.103645, 2.8215, 6.000485], [0.0, 0.0, 0.0], [2.8215, 2.8215, 0.0], [0.0, 0.0, 4.000323], [2.8215, 2.8215, 4.000323], [2.8215, 0.0, 2.000162], [0.0, 2.8215, 2.000162], [2.8215, 0.0, 6.000485], [0.0, 2.8215, 6.000485]]}, "structure_after_relaxing_A": {"symbols": ["O", "O", "O", "O", "O", "O", "O", "O", "O", "O", "O", "O", "Hf", "Ti", "Ti", "Hf", "Sr", "Sr", "Sr", "Sr"], "cell": [[5.643, 0.0, 0.0], [0.0, 5.643, 0.0], [-0.010603, 0.0, 8.001119]], "positions": [[1.321494, 1.565, 7.787144], [4.075254, 1.327721, 0.213992], [1.557143, 4.315279, 7.787127], [4.310903, 4.078, 0.213975], [0.286569, 0.032356, 2.052132], [2.52963, 2.853856, 1.948428], [1.248453, 1.493779, 4.214551], [4.148296, 1.2565, 3.786584], [1.484102, 4.3865, 4.214534], [4.383944, 4.149221, 3.786568], [5.345828, -0.032356, 5.948987], [3.102768, 2.789144, 6.052691], [0.0, -0.0, -0.0], [2.8215, 2.8215, -0.0], [-0.005301, 0.0, 4.000559], [2.816199, 2.8215, 4.000559], [2.836129, -0.077243, 1.998053], [-0.019931, 2.744257, 2.002506], [2.796268, 0.077243, 6.003065], [0.009328, 2.898743, 5.998613]]}}], "superlattice": {"thicknesses_A": {"Ba₀.₅Pb₀.₅Hf₀.₅Ti₀.₅O₃": 22.6, "SrHf₀.₅Ti₀.₅O₃": 26.0}, "atoms_held": [1, 3, 6, 8, 11, 14, 17, 20, 23, 26, 29, 31, 34, 36, 39, 42, 45, 48, 51, 53, 56, 59, 63, 66, 70, 73, 76, 79, 82, 85, 89, 92, 95, 98, 102, 105, 108, 111, 115, 118], "structure_before_relaxing_A": {"symbols": ["O", "O", "O", "O", "O", "O", "O", "O", "O", "O", "O", "O", "O", "O", "O", "O", "O", "O", "O", "O", "O", "O", "O", "O", "O", "O", "O", "O", "O", "O", "O", "O", "O", "Hf", "Hf", "Hf", "Ti", "Ti", "Ti", "Ti", "Ti", "Hf", "Hf", "Hf", "Ba", "Ba", "Ba", "Pb", "Pb", "Pb", "Ba", "Ba", "Pb", "Pb", "Pb", "O", "O", "O", "O", "O", "O", "O", "O", "O", "O", "O", "O", "O", "O", "O", "O", "O", "O", "O", "O", "O", "O", "O", "O", "O", "O", "O", "O", "O", "O", "O", "O", "O", "O", "O", "O", "O", "O", "O", "Hf", "Hf", "Hf", "Ti", "Ti", "Ti", "Ti", "Ti", "Ti", "Ti", "Hf", "Hf", "Hf", "Sr", "Sr", "Sr", "Sr", "Sr", "Sr", "Sr", "Sr", "Sr", "Sr", "Sr", "Sr", "Sr"], "cell": [[5.643, 0.0, 0.0], [0.0, 5.643, 0.0], [0.028625, 0.029029, 48.605084]], "positions": [[1.389473, 1.570334, 48.554789], [1.383788, 1.551861, 8.168413], [1.406728, 1.562417, 16.387121], [4.13064, 1.37841, 8.21641], [4.15358, 1.388966, 16.435118], [1.5353, 4.275146, 0.002297], [1.55824, 4.285702, 8.221005], [1.58118, 4.296258, 16.439713], [4.305092, 4.112251, 8.269003], [4.328032, 4.122807, 16.487711], [0.035915, 0.085349, 2.098447], [0.058855, 0.095905, 10.317155], [0.081795, 0.106461, 18.535863], [2.749085, 2.788566, 2.009639], [2.772025, 2.799122, 10.228347], [2.794965, 2.809678, 18.447055], [1.447522, 1.30935, 4.152902], [1.470462, 1.319906, 12.37161], [1.493402, 1.330462, 20.590318], [4.355111, 1.446464, 4.11883], [4.378051, 1.45702, 12.337538], [4.400991, 1.467576, 20.556246], [1.310828, 4.207091, 4.099877], [1.333768, 4.217647, 12.318585], [1.356708, 4.228203, 20.537293], [4.218418, 4.344205, 4.065806], [4.241358, 4.354761, 12.284514], [4.264298, 4.365317, 20.503222], [5.630025, 5.568206, 6.12026], [0.009965, 5.578762, 14.338968], [2.916855, 2.86499, 6.209069], [2.939795, 2.875546, 14.427777], [2.962735, 2.886102, 22.646485], [0.0, 0.0, 0.0], [0.02294, 0.010556, 8.218708], [0.04588, 0.021112, 16.437416], [2.84444, 2.832056, 8.218708], [2.86738, 2.842612, 16.437416], [0.01147, 0.005278, 4.109354], [0.03441, 0.015834, 12.328062], [0.05735, 0.02639, 20.54677], [2.83297, 2.826778, 4.109354], [2.85591, 2.837334, 12.328062], [2.87885, 2.84789, 20.54677], [2.838786, 5.633133, 2.05666], [2.861726, 5.643689, 10.275368], [2.884666, 0.011245, 18.494076], [0.080081, 2.754515, 2.053834], [0.103021, 2.765071, 10.272542], [0.125961, 2.775627, 18.49125], [2.827154, 0.020423, 6.162048], [2.850094, 0.030979, 14.380756], [5.585859, 2.899041, 6.164874], [5.608799, 2.909597, 14.383582], [5.631739, 2.920153, 22.60229], [1.392531, 1.594029, 24.387752], [1.381928, 1.594029, 32.388871], [1.371325, 1.594029, 40.38999], [4.135688, 1.35675, 24.815719], [4.125085, 1.35675, 32.816838], [4.114482, 1.35675, 40.817957], [4.075254, 1.327721, 0.213992], [1.62818, 4.344308, 24.387735], [1.617577, 4.344308, 32.388854], [1.606974, 4.344308, 40.389973], [4.371337, 4.107029, 24.815702], [4.360734, 4.107029, 32.816821], [4.350131, 4.107029, 40.81794], [4.310903, 4.078, 0.213975], [0.347003, 0.061385, 26.653859], [0.3364, 0.061385, 34.654978], [0.325797, 0.061385, 42.656097], [2.590064, 2.882885, 26.550155], [2.579461, 2.882885, 34.551274], [2.568858, 2.882885, 42.552393], [1.308887, 1.522808, 28.816278], [1.298284, 1.522808, 36.817397], [1.287681, 1.522808, 44.818516], [4.20873, 1.285529, 28.388311], [4.198127, 1.285529, 36.38943], [4.187524, 1.285529, 44.390549], [1.544536, 4.415529, 28.816261], [1.533933, 4.415529, 36.81738], [1.52333, 4.415529, 44.818499], [4.444378, 4.17825, 28.388295], [4.433775, 4.17825, 36.389414], [4.423172, 4.17825, 44.390533], [5.416865, 5.639673, 22.549595], [5.406262, 5.639673, 30.550714], [5.395659, 5.639673, 38.551833], [5.385056, 5.639673, 46.552952], [3.163202, 2.818173, 30.654418], [3.152599, 2.818173, 38.655537], [3.141996, 2.818173, 46.656656], [0.060434, 0.029029, 24.601727], [0.049831, 0.029029, 32.602846], [0.039228, 0.029029, 40.603965], [2.881934, 2.850529, 24.601727], [2.871331, 2.850529, 32.602846], [2.860728, 2.850529, 40.603965], [2.8215, 2.8215, 0.0], [0.055133, 0.029029, 28.602286], [0.04453, 0.029029, 36.603405], [0.033927, 0.029029, 44.604524], [2.876633, 2.850529, 28.602286], [2.86603, 2.850529, 36.603405], [2.855427, 2.850529, 44.604524], [2.896563, 5.594786, 26.59978], [2.88596, 5.594786, 34.600899], [2.875357, 5.594786, 42.602018], [0.040503, 2.773286, 26.604233], [0.0299, 2.773286, 34.605352], [5.662297, 2.773286, 42.606471], [2.867305, 0.106272, 22.603673], [2.856702, 0.106272, 30.604792], [2.846099, 0.106272, 38.605911], [2.835496, 0.106272, 46.60703], [0.069762, 2.927772, 30.60034], [0.059159, 2.927772, 38.601459], [0.048556, 2.927772, 46.602578]]}, "structure_after_relaxing_A": {"symbols": ["O", "O", "O", "O", "O", "O", "O", "O", "O", "O", "O", "O", "O", "O", "O", "O", "O", "O", "O", "O", "O", "O", "O", "O", "O", "O", "O", "O", "O", "O", "O", "O", "O", "Hf", "Hf", "Hf", "Ti", "Ti", "Ti", "Ti", "Ti", "Hf", "Hf", "Hf", "Ba", "Ba", "Ba", "Pb", "Pb", "Pb", "Ba", "Ba", "Pb", "Pb", "Pb", "O", "O", "O", "O", "O", "O", "O", "O", "O", "O", "O", "O", "O", "O", "O", "O", "O", "O", "O", "O", "O", "O", "O", "O", "O", "O", "O", "O", "O", "O", "O", "O", "O", "O", "O", "O", "O", "O", "O", "Hf", "Hf", "Hf", "Ti", "Ti", "Ti", "Ti", "Ti", "Ti", "Ti", "Hf", "Hf", "Hf", "Sr", "Sr", "Sr", "Sr", "Sr", "Sr", "Sr", "Sr", "Sr", "Sr", "Sr", "Sr", "Sr"], "cell": [[5.643, 0.0, 0.0], [0.0, 5.643, 0.0], [0.028625, 0.029029, 48.605084]], "positions": [[1.423569, 1.56034, 48.423315], [1.383788, 1.551861, 8.168413], [1.491587, 1.501642, 16.387785], [4.13064, 1.37841, 8.21641], [4.241462, 1.461843, 16.458695], [1.5496, 4.287653, -0.151247], [1.55824, 4.285702, 8.221005], [1.568055, 4.272142, 16.42839], [4.305092, 4.112251, 8.269003], [4.29858, 4.173179, 16.456273], [0.111797, -0.093068, 2.10672], [0.058855, 0.095905, 10.317155], [0.071476, 0.117409, 18.542634], [2.659709, 2.828347, 2.010268], [2.772025, 2.799122, 10.228347], [2.92609, 2.844504, 18.453834], [1.46794, 1.25611, 4.160491], [1.470462, 1.319906, 12.37161], [1.572621, 1.284316, 20.672173], [4.337869, 1.388988, 4.083591], [4.378051, 1.45702, 12.337538], [4.491409, 1.611973, 20.46142], [1.274645, 4.131667, 4.146862], [1.333768, 4.217647, 12.318585], [1.325573, 4.248624, 20.630828], [4.219171, 4.310726, 4.051512], [4.241358, 4.354761, 12.284514], [4.169267, 4.489108, 20.540673], [5.644131, 5.529181, 6.120137], [0.009965, 5.578762, 14.338968], [2.82799, 2.85493, 6.207078], [2.939795, 2.875546, 14.427777], [3.08739, 2.819114, 22.624326], [0.020415, 0.052097, -0.003753], [0.02294, 0.010556, 8.218708], [0.036528, 0.011707, 16.439108], [2.84444, 2.832056, 8.218708], [2.822915, 2.85241, 16.431372], [0.036463, 0.042867, 4.110836], [0.03441, 0.015834, 12.328062], [0.015147, -0.000376, 20.560135], [2.860824, 2.82653, 4.104546], [2.85591, 2.837334, 12.328062], [2.826856, 2.853554, 20.564539], [2.862953, 5.664547, 2.039838], [2.861726, 5.643689, 10.275368], [2.834527, 0.022524, 18.49531], [0.106902, 3.01527, 2.095461], [0.103021, 2.765071, 10.272542], [-0.15704, 2.713506, 18.466403], [2.859497, 0.019263, 6.16739], [2.850094, 0.030979, 14.380756], [5.741834, 2.967193, 6.163204], [5.608799, 2.909597, 14.383582], [5.602234, 2.705776, 22.543288], [1.364624, 1.616768, 24.464145], [1.381928, 1.594029, 32.388871], [1.370837, 1.598276, 40.385856], [4.10999, 1.326862, 24.770464], [4.125085, 1.35675, 32.816838], [4.113069, 1.35531, 40.807206], [4.10592, 1.35706, 0.052628], [1.693946, 4.400916, 24.453044], [1.617577, 4.344308, 32.388854], [1.611165, 4.348345, 40.397677], [4.389084, 4.079289, 24.785736], [4.360734, 4.107029, 32.816821], [4.355678, 4.106054, 40.816742], [4.315186, 4.098638, 0.125623], [0.311401, 0.05877, 26.648399], [0.3364, 0.061385, 34.654978], [0.314935, 0.08594, 42.65361], [2.617808, 2.87328, 26.551808], [2.579461, 2.882885, 34.551274], [2.583374, 2.873622, 42.547521], [1.295786, 1.525873, 28.804996], [1.298284, 1.522808, 36.817397], [1.267255, 1.557285, 44.810516], [4.193244, 1.265388, 28.400563], [4.198127, 1.285529, 36.38943], [4.167068, 1.267751, 44.42993], [1.554556, 4.421, 28.803844], [1.533933, 4.415529, 36.81738], [1.556272, 4.451846, 44.770671], [4.456287, 4.155939, 28.399621], [4.433775, 4.17825, 36.389414], [4.449479, 4.166158, 44.396467], [5.508915, 5.786229, 22.526133], [5.41012, 5.633982, 30.550676], [5.395659, 5.639673, 38.551833], [5.451342, 5.617325, 46.555664], [3.157802, 2.815478, 30.655502], [3.152599, 2.818173, 38.655537], [3.091857, 2.879871, 46.646788], [0.055043, -0.025409, 24.597658], [0.049831, 0.029029, 32.602846], [0.041326, 0.030964, 40.601493], [2.844223, 2.819912, 24.611979], [2.871331, 2.850529, 32.602846], [2.865899, 2.849319, 40.599976], [2.87041, 2.853059, -0.021853], [0.045264, 0.017007, 28.601121], [0.04453, 0.029029, 36.603405], [0.052098, 0.031563, 44.601828], [2.873005, 2.841771, 28.606318], [2.86603, 2.850529, 36.603405], [2.859934, 2.854817, 44.594727], [2.884057, 5.578662, 26.591086], [2.88596, 5.594786, 34.600899], [2.880992, 5.595511, 42.601934], [0.028682, 2.736937, 26.593487], [0.0299, 2.773286, 34.605352], [5.670782, 2.772307, 42.607003], [2.856101, 0.025189, 22.582366], [2.854254, 0.103103, 30.602434], [2.846099, 0.106272, 38.605911], [2.861535, 0.100567, 46.602842], [0.067502, 2.924947, 30.597833], [0.059159, 2.927772, 38.601459], [0.054785, 2.939639, 46.630956]]}}, "run_times": ["r²SCAN relaxation of a strained layer in the DFT code, 4 runs (20 atoms): 29 to 184 s each on 16 vCPUs (AMD EPYC, Intel Xeon).", "r²SCAN bands and permittivity of a strained layer in the DFT code, 2 runs (20 atoms): 65 to 240 s each on 16 vCPUs (AMD EPYC, Intel Xeon).", "r²SCAN, HSE06, dielectric-dependent hybrid and spin–orbit levels of a strained layer in the DFT code, 2 runs (20 atoms): 202 to 358 s each on 16 vCPUs (Intel Xeon).", "r²SCAN relaxation of the superlattice (120 atoms): 376 s on 16 vCPUs (AMD EPYC)."]}